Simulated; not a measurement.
{"film": "amorphous Al₂O₃", "guest": "Pb", "method": "Plane-wave PAW DFT in our DFT code, at Γ, in fixed periodic cells with one added atom of the guest. Many starts were proposed by a learned potential, and r²SCAN found every structure here, with a cutoff of 330 eV, coarse grids and a held total spin. Energies are single points at those structures, with a free spin and the program's search for lower electronic states, in r²SCAN, r²SCAN+rVV10 and PBEsol at 570 eV, and in HSE06 and DD-PBE0 at 510 eV. (The cutoffs are smooth, and the program's warnings quote their upper ends, 10% higher.) Another method may prefer another site, spin or path than r²SCAN's. DD-PBE0 is PBE0 with 1/ε∞ of exact exchange, here 0.36. A full shell with a wide gap was tested for a magnetic state only in r²SCAN. There is no spin–orbit coupling, and no thermal or zero-point term. A cell's highest filled and lowest empty Kohn–Sham levels are given where they lie at the guest, shifted for its images, which can put them outside the gap.", "cells": "The film is modelled by 6 periodic cells, with no surface, which were chosen from 8 for a low energy and a wide gap. First the learned potential PET-MAD-S 1.6 quenched them from the melt at a median rate of about 60 K/ps, with springs to keep hot anions from pairing. r²SCAN, in an earlier build of our DFT code, then aged each by keeping whichever of over 100 local disturbances lowered it, and r²SCAN+rVV10 relaxed it to zero stress. This record uses 4 of them.", "check_against_measurements": "We found no measured energy of solution or charge level to check these against. Ten ions' bonds in silica, two silicate glasses and As₂Se₃ were a mean of 3.7% from those in X-ray absorption, and mostly too long, which missed our mark of 3%. The measured ions have compensating charges nearby, which these lack, and six are in a glass of another composition.", "known_errors": "Cells scatter by a median 0.14 eV, and in 10 trials another seed's first search moved the stablest energy by a mean of 0.15 eV (each about 6% of a typical one), and at worst by 0.65 eV. In cells four times as large, 9 energies at charge +1 moved by a mean of 0.02 eV (about 1%), 16 at +2 by 0.10 eV (2%), and 10 at higher charges by 0.25 eV (5%), and at worst by 0.53 eV. About a tenth of charged sites have a potential that is centred away from the guest, and can be further off. VASP's r²SCAN, at the same structures, differed from 21 energies of solution by a mean of 0.04 eV (1.5%). A search twice as hard found a site over 0.1 eV lower for 16 of 81 charges, and ended that much higher for 3. Real films have rarer and deeper sites, and other defects, than a few small cells do, and their density may differ.", "film_alone": {"atoms_in_a_cell": {"Al": 44, "O": 66}, "density_g_per_cm3": 3.18, "r²SCAN_permittivity_at_Γ_as_a_median_of_three_cells": {"static": 7.99, "optical": 2.79}, "gap_at_Γ_eV": {"r²SCAN": 4.46, "r²SCAN+rVV10": 4.38, "PBEsol": 3.7, "HSE06": 5.53, "DD-PBE0": 7.41}}, "definitions": "An energy of solution is that of moving one atom from its own crystal (fcc Pb, relaxed in each semilocal method on a dense mesh), or from the vacuum, to the lowest site found in a cell. Any electrons go to or from the middle of that method's gap. A real contact sets another Fermi level, and each eV higher adds the charge × 1 eV, so a negative energy needn't mean that the metal dissolves. A charge is the whole cell's, and needn't be the guest's oxidation state. Its images are corrected by Kumagai and Oba's scheme. Charges from 0 to +4 were tried. A learned potential relaxed over 100 starts in a cell, in its voids and its bonds, and at each charge r²SCAN relaxed the lowest few and some others. In cell 1 r²SCAN also started from low sites found there for Bi, Sn and Au. In cell 2 r²SCAN also started from low sites found there for Ag, Zn and Zr. In cell 3 r²SCAN also started from low sites found there for Nb, Mo, Tl and Bi. In cell 4 r²SCAN also started from low sites found there for Y, Zr and Hf. The guest replaces no atom, so a slow reaction with the film could end lower. A charge has values only if r²SCAN leaves no loose electron, hole or spin in the film in at least half of the cells, though the film's own bonds may take up or give a pair of electrons. A level under 0 or over the gap lies in a band. Two of the film's atoms count as bonded up to 0.33 Å over their covalent radii's sum, unless both are Si, Ge, B or P and they share two or more N, O or C neighbours. A bond is listed as broken or made only if their distance also changes by over 0.5 Å, and a metal's contacts with metals, Si or Ge aren't listed.", "stablest_charge_at_mid-gap": {"r²SCAN": "+2", "r²SCAN+rVV10": "+2", "PBEsol": "+2", "HSE06": "+2", "DD-PBE0": "+2"}, "its_mean_energy_of_solution_eV": {"from_its_crystal": {"r²SCAN+rVV10": 0.52, "PBEsol": 0.56}, "from_the_free_atom": {"r²SCAN": -1.99, "r²SCAN+rVV10": -2.58, "PBEsol": -2.78, "HSE06": -2.29, "DD-PBE0": -2.68}}, "references'_moments_μB": {"the_free_atom": 2.0}, "mean_charge_levels_over_the_valence_edge_eV": {"r²SCAN": {"+4/+3": -0.78, "+3/+2": -0.13, "+2/0": 3.39}, "r²SCAN+rVV10": {"+4/+3": -0.77, "+3/+2": -0.13, "+2/0": 3.36}, "PBEsol": {"+4/+3": -0.85, "+3/+2": -0.34, "+2/0": 3.03}, "HSE06": {"+4/+3": 0.08, "+3/+2": 0.6, "+2/0": 4.24}, "DD-PBE0": {"+4/+3": 1.15, "+3/+2": 1.64, "+2/0": 5.36}}, "methods_agree_on": {"the_stablest_charge": true, "the_sign_from_its_crystal": true, "the_sign_from_the_free_atom": true}, "by_charge": {"0": {"mean_from_its_crystal_eV": {"r²SCAN": 3.13, "r²SCAN+rVV10": 2.86, "PBEsol": 2.93}, "mean_from_the_free_atom_eV": {"r²SCAN": 0.32, "r²SCAN+rVV10": -0.23, "PBEsol": -0.42, "HSE06": 0.65, "DD-PBE0": 0.64}, "r²SCAN_lowest_sites": {"cell 1": {"from_its_crystal_eV": 3.61, "film's_bonds_changed": "none", "neighbours_Å": "O 2.34, O 2.60", "guest's_Bader_charge_e": 0.16, "cell's_moment_μB": 2.0, "guest's_Hirshfeld_moment_μB": 1.02, "highest_filled_level": {"over_the_film's_valence_edge_eV": 3.3, "share_on_the_guest": 0.48}, "lowest_empty_level": {"over_the_film's_valence_edge_eV": 4.5, "share_on_the_guest": 0.43}, "atoms_within_3.6_Å_of_the_guest_xyz": "O -1.84 1.38 -0.43; O 2.33 -1.12 -0.26; O 2.12 0.20 1.94; Al -2.68 0.91 1.14; Al 2.59 -0.08 -1.71; O -1.29 -2.89 0.09; O -0.11 -1.80 2.66; O 1.58 0.98 -2.66; Al 0.99 -0.47 3.11; Al -1.21 3.12 -0.01; Al -2.47 1.03 -2.02; O 2.33 2.41 -0.12; Al 2.18 2.00 1.61; O -3.32 -0.68 0.35; Al 1.92 -2.69 -1.00; Al -0.19 -3.16 1.50; O -1.12 1.17 -3.14; O -0.20 3.20 -1.58"}, "cell 2": {"from_its_crystal_eV": 3.5, "film's_bonds_changed": "none", "neighbours_Å": "O 2.37, O 2.43, O 2.47, Al 2.73, Al 2.73", "guest's_Bader_charge_e": 0.1, "cell's_moment_μB": 0, "highest_filled_level": {"over_the_film's_valence_edge_eV": 2.8, "share_on_the_guest": 0.4}, "atoms_within_3.6_Å_of_the_guest_xyz": "O -1.75 1.34 -0.87; O 2.33 0.17 0.66; O -0.79 -2.27 -0.57; Al 2.21 1.46 -0.66; Al -1.02 0.12 2.53; O 0.95 2.69 -0.57; O -0.52 -1.68 2.35; Al -0.07 -2.97 0.93; Al -1.74 0.61 -2.51; O 1.62 -2.65 0.26; O -2.54 0.51 1.75; Al -0.81 -2.07 -2.41; Al -0.75 2.95 -1.30; Al -2.66 1.98 0.63; Al 3.07 -1.50 0.53; O -2.53 -1.42 -1.93; O -0.66 -0.56 -3.42"}, "cell 3": {"from_its_crystal_eV": 3.01, "film's_bonds_changed": {"broken": {"Al–O": 2}, "made": {"Al–O": 2}}, "neighbours_Å": "O 2.47, O 2.56, O 2.62, Al 2.68, Al 2.73, Al 3.25", "guest's_Bader_charge_e": 0.07, "cell's_moment_μB": 0, "highest_filled_level": {"over_the_film's_valence_edge_eV": 2.35, "share_on_the_guest": 0.36}, "lowest_empty_level": {"over_the_film's_valence_edge_eV": 4.44, "share_on_the_guest": 0.38}, "atoms_within_3.6_Å_of_the_guest_xyz": "O 2.12 0.91 -0.88; O -1.16 1.81 -1.40; O -2.03 -1.64 -0.24; Al -1.06 0.89 2.29; Al -0.99 -1.87 -1.72; O -1.34 2.51 1.20; O -1.17 -0.53 -2.86; O 1.57 2.44 1.35; Al -2.43 2.10 -0.22; Al 2.65 -0.43 -1.82; Al 1.26 -2.99 0.03; O 0.51 0.76 3.14; O -1.36 -0.82 2.87; O 2.08 -2.12 1.51; O 0.53 -2.89 -1.65; Al 0.20 0.43 -3.45; Al 2.66 2.26 0.01; O 2.81 -1.91 -0.89; O -0.28 -3.42 0.89"}, "cell 4": {"from_its_crystal_eV": 2.41, "film's_bonds_changed": {"broken": {"Al–O": 35}, "made": {"Al–O": 32}}, "neighbours_Å": "O 2.56, O 2.69, Al 2.71, Al 2.99", "guest's_Bader_charge_e": 0.25, "cell's_moment_μB": 0, "highest_filled_level": {"over_the_film's_valence_edge_eV": 2.22, "share_on_the_guest": 0.32}, "atoms_within_3.6_Å_of_the_guest_xyz": "O -2.09 -1.38 -0.54; O -0.05 0.42 2.66; Al -1.76 2.06 0.19; O -1.62 0.84 -2.06; O 0.89 2.50 0.88; Al 2.03 -1.62 -1.49; O 2.84 0.02 -1.02; O 0.73 -2.70 1.35; Al -2.87 -0.03 -1.31; Al -0.02 2.15 2.34; O 0.86 -3.02 -1.30; O 0.80 -1.31 -3.06; O -3.29 1.09 0.11; O 2.44 -0.65 2.40"}}}, "+1": {"mean_from_its_crystal_eV": {"r²SCAN": 2.28, "r²SCAN+rVV10": 1.99, "PBEsol": 2.12}, "mean_from_the_free_atom_eV": {"r²SCAN": -0.53, "r²SCAN+rVV10": -1.11, "PBEsol": -1.22, "HSE06": -0.46, "DD-PBE0": -0.64}, "r²SCAN_lowest_sites": {"cell 1": {"from_its_crystal_eV": 2.3, "charge_correction_in_that_eV": 0.22, "film's_bonds_changed": "none", "neighbours_Å": "O 2.38, O 2.46, O 2.51", "guest's_Bader_charge_e": 0.78, "cell's_moment_μB": 1.0, "guest's_Hirshfeld_moment_μB": 0.54, "highest_filled_level": {"over_the_film's_valence_edge_eV": 2.59, "share_on_the_guest": 0.52}, "lowest_empty_level": {"over_the_film's_valence_edge_eV": 3.96, "share_on_the_guest": 0.47}, "atoms_within_3.6_Å_of_the_guest_xyz": "O -1.99 1.30 0.10; O 2.21 -1.09 0.07; O 1.30 0.81 -1.99; O 1.92 0.16 2.37; Al 2.69 -0.18 -1.50; O -1.29 1.11 -2.60; Al -2.66 0.98 -1.49; O 2.12 2.38 0.39; O -1.45 -2.84 0.54; Al 1.74 -2.70 -0.59; O -0.38 3.12 -1.05; Al -1.41 3.09 0.50; Al -2.90 0.91 1.64; O -0.34 -1.73 3.00; Al 0.17 2.29 -2.63; Al 1.99 1.97 2.11"}, "cell 2": {"from_its_crystal_eV": 2.71, "charge_correction_in_that_eV": 0.23, "film's_bonds_changed": "none", "neighbours_Å": "O 2.34, O 2.41, O 2.42, Al 2.85", "guest's_Bader_charge_e": 0.76, "cell's_moment_μB": 1.0, "guest's_Hirshfeld_moment_μB": 0.47, "highest_filled_level": {"over_the_film's_valence_edge_eV": 1.97, "share_on_the_guest": 0.43}, "lowest_empty_level": {"over_the_film's_valence_edge_eV": 3.36, "share_on_the_guest": 0.42}, "atoms_within_3.6_Å_of_the_guest_xyz": "O -1.66 1.35 -0.94; O 2.35 0.24 0.52; O -0.79 -2.20 -0.66; O -0.49 -1.52 2.29; Al -1.05 0.20 2.65; Al 2.30 1.58 -0.73; O 0.96 2.71 -0.67; O -2.42 0.54 1.61; O 1.62 -2.59 0.17; Al -0.05 -2.96 0.83; Al -1.78 0.66 -2.60; Al -0.83 -2.06 -2.50; Al -2.61 2.03 0.54; Al -0.73 2.99 -1.40; Al 3.10 -1.45 0.43; O -0.62 -0.49 -3.42; O -2.54 -1.38 -2.01; O -0.53 1.96 2.97"}, "cell 3": {"from_its_crystal_eV": 2.32, "charge_correction_in_that_eV": 0.21, "film's_bonds_changed": {"broken": {"Al–O": 1}}, "neighbours_Å": "O 2.34, O 2.36, Al 2.77, Al 2.85", "guest's_Bader_charge_e": 0.72, "cell's_moment_μB": 1.0, "guest's_Hirshfeld_moment_μB": 0.42, "highest_filled_level": {"over_the_film's_valence_edge_eV": 2.2, "share_on_the_guest": 0.36}, "lowest_empty_level": {"over_the_film's_valence_edge_eV": 3.6, "share_on_the_guest": 0.37}, "atoms_within_3.6_Å_of_the_guest_xyz": "O -0.85 -0.04 -2.18; O 1.63 1.18 -1.24; Al -1.49 1.40 1.87; O 1.83 -1.76 1.10; Al 0.94 -2.67 -0.36; O -2.38 -1.50 -0.63; O -1.49 2.47 0.38; Al -1.30 -1.66 -2.03; O -1.75 -0.29 2.37; O 1.05 2.86 0.94; O 2.49 -1.52 -1.36; O -0.61 -3.13 0.49; Al 2.32 -0.03 -2.27; O -0.08 1.37 2.99; O 0.20 -2.63 -2.03; Al 2.07 2.64 -0.43; Al -0.29 1.09 -3.41"}, "cell 4": {"from_its_crystal_eV": 1.8, "charge_correction_in_that_eV": 0.33, "film's_bonds_changed": {"broken": {"Al–O": 34}, "made": {"Al–O": 34}}, "neighbours_Å": "O 2.49, O 2.56, O 2.67, Al 2.89, Al 3.05", "guest's_Bader_charge_e": 0.84, "cell's_moment_μB": 1.0, "guest's_Hirshfeld_moment_μB": 0.4, "highest_filled_level": {"over_the_film's_valence_edge_eV": 1.99, "share_on_the_guest": 0.35}, "lowest_empty_level": {"over_the_film's_valence_edge_eV": 3.42, "share_on_the_guest": 0.35}, "atoms_within_3.6_Å_of_the_guest_xyz": "O -2.09 -1.15 -0.72; O -0.07 0.64 2.48; O -1.43 1.26 -1.87; O 0.71 -2.40 1.20; O 0.30 2.79 0.57; Al -1.60 2.41 -0.02; O 2.72 0.18 -1.17; Al 2.06 -1.44 -1.73; Al -2.79 0.28 -1.42; O 0.79 -2.71 -1.45; O 2.43 -0.36 2.22; Al -0.29 2.39 2.36; Al 2.39 -1.94 1.45; O -3.15 1.36 0.00; O 0.81 -1.06 -3.23"}}}, "+2": {"mean_from_its_crystal_eV": {"r²SCAN+rVV10": 0.52, "PBEsol": 0.56}, "mean_from_the_free_atom_eV": {"r²SCAN": -1.99, "r²SCAN+rVV10": -2.58, "PBEsol": -2.78, "HSE06": -2.29, "DD-PBE0": -2.68}, "r²SCAN_lowest_sites": {"cell 1": {"from_its_crystal_eV": 0.48, "charge_correction_in_that_eV": 0.6, "film's_bonds_changed": {"broken": {"Al–O": 8}, "made": {"Al–O": 6}}, "neighbours_Å": "O 2.25, O 2.34, O 2.48, O 2.71", "guest's_Bader_charge_e": 1.37, "cell's_moment_μB": 0, "highest_filled_level": {"over_the_film's_valence_edge_eV": -0.33, "share_on_the_guest": 0.04}, "atoms_within_3.6_Å_of_the_guest_xyz": "O -1.12 -0.55 -1.87; O 0.57 1.49 -1.71; O -1.85 1.54 -0.59; O -2.06 -0.11 1.76; O 2.00 -1.61 1.10; O 1.58 2.21 0.79; Al -1.19 1.28 -2.24; O 1.99 -0.74 -1.98; O -0.92 -2.71 1.38; Al -2.99 1.01 0.60; Al -2.56 -1.75 0.94; Al 1.22 2.93 -0.81; Al 2.99 -1.41 -0.54; Al 0.88 -2.95 1.37; O 3.42 0.40 -0.26; Al 2.33 1.01 -2.52; O -3.51 -0.68 -0.16; Al -2.46 -1.67 -2.00"}, "cell 2": {"from_its_crystal_eV": 0.98, "charge_correction_in_that_eV": 0.86, "film's_bonds_changed": {"broken": {"Al–O": 24}, "made": {"Al–O": 20}}, "neighbours_Å": "O 2.27, O 2.27, O 2.29", "guest's_Bader_charge_e": 1.4, "cell's_moment_μB": 0}, "cell 3": {"charge_correction_in_that_eV": 0.66, "film's_bonds_changed": {"broken": {"Al–O": 5}, "made": {"Al–O": 8}}, "neighbours_Å": "O 2.33, O 2.34, O 2.50, O 2.61", "guest's_Bader_charge_e": 1.38, "cell's_moment_μB": 0, "atoms_within_3.6_Å_of_the_guest_xyz": "O -0.07 -1.81 -1.47; O -2.29 0.16 -0.48; O -1.45 0.27 2.02; O -0.39 2.31 -1.16; O 2.15 1.88 0.18; Al 0.65 2.88 0.16; O 1.74 1.03 -2.29; O 1.41 1.02 2.57; Al -1.70 -1.51 2.11; O 2.46 -1.44 -1.28; O -1.95 -2.40 0.64; Al 0.12 1.64 -2.71; Al 1.37 -2.78 -0.76; Al -2.93 0.71 1.05; O -0.32 2.76 1.59; O 2.05 -2.29 0.90; Al -0.36 1.55 2.88; O -1.05 0.32 -3.15; O -0.04 -1.91 2.77; Al -1.49 -2.88 -1.01; Al -2.62 0.18 -2.18; Al 2.09 -0.64 -2.80"}, "cell 4": {"from_its_crystal_eV": 0.35, "charge_correction_in_that_eV": 0.61, "film's_bonds_changed": {"broken": {"Al–O": 16}, "made": {"Al–O": 20}}, "neighbours_Å": "O 2.44, O 2.45, O 2.47, O 2.56, O 2.59, O 2.68", "guest's_Bader_charge_e": 1.46, "cell's_moment_μB": 0, "highest_filled_level": {"over_the_film's_valence_edge_eV": -0.42, "share_on_the_guest": 0.23}, "atoms_within_3.6_Å_of_the_guest_xyz": "O -2.13 -1.13 -0.34; O 2.29 -0.28 -0.84; O -0.30 0.48 2.40; O -1.36 0.88 -1.97; O 0.28 -2.36 1.05; O 0.58 2.54 0.62; Al -0.30 2.19 2.08; Al -2.75 0.13 -1.37; O 2.16 -0.56 2.24; Al 1.92 -1.46 -2.07; O 0.82 -2.78 -1.60; Al 1.96 -2.27 1.87"}}}, "+3": {"mean_from_its_crystal_eV": {"r²SCAN": 3.18, "r²SCAN+rVV10": 2.84, "PBEsol": 2.76}, "mean_from_the_free_atom_eV": {"r²SCAN": 0.37, "r²SCAN+rVV10": -0.26, "PBEsol": -0.59, "HSE06": -0.13, "DD-PBE0": -0.61}, "r²SCAN_lowest_sites": {"cell 1": {"from_its_crystal_eV": 2.92, "charge_correction_in_that_eV": 1.54, "film's_bonds_changed": {"broken": {"Al–O": 8}, "made": {"Al–O": 6}}, "neighbours_Å": "O 2.35, O 2.35, O 2.62, O 2.65, O 2.69, O 2.69", "guest's_Bader_charge_e": 1.43, "cell's_moment_μB": 1.0, "guest's_Hirshfeld_moment_μB": 0.01, "highest_filled_level": {"over_the_film's_valence_edge_eV": -1.23, "share_on_the_guest": 0.11}, "lowest_empty_level": {"over_the_film's_valence_edge_eV": 0.24, "share_on_the_guest": 0.0}, "atoms_within_3.6_Å_of_the_guest_xyz": "O -1.35 -0.53 -1.86; O 0.45 1.44 -1.81; O -2.11 1.29 -0.88; O 1.83 -1.64 0.99; O -2.14 -0.17 1.61; O 1.46 2.16 0.69; O 1.84 -0.78 -2.08; Al -1.25 1.29 -2.45; O -1.03 -2.77 1.28; Al 1.10 2.90 -0.91; Al 2.85 -1.47 -0.64; Al -3.15 0.89 0.48; O 3.27 0.35 -0.38; Al -2.66 -1.84 0.84; Al 0.77 -3.02 1.27; Al 3.10 1.44 0.92; Al 2.23 0.96 -2.62"}, "cell 2": {"charge_correction_in_that_eV": 1.59, "film's_bonds_changed": {"broken": {"Al–O": 24}, "made": {"Al–O": 20}}, "neighbours_Å": "O 2.29, O 2.29, O 2.30", "guest's_Bader_charge_e": 1.42, "cell's_moment_μB": 1.0, "highest_filled_level": {"over_the_film's_valence_edge_eV": -1.29, "share_on_the_guest": 0.24}, "atoms_within_3.6_Å_of_the_guest_xyz": "O 0.64 2.17 0.33; O 2.07 0.34 -0.93; O 1.30 -0.70 1.76; O -1.58 -2.23 0.44; O -2.78 0.66 -0.14; Al 2.25 1.89 -0.24; O -2.27 -0.14 2.15; O -1.60 -1.25 -2.47; Al 2.79 -1.14 -1.33; Al -2.83 -0.03 -1.87; Al -3.11 -1.13 0.80; O -2.13 1.50 -2.30; Al -1.84 -2.66 -1.28; O 1.69 -1.60 -2.62; Al 2.24 -2.23 1.70"}, "cell 3": {"from_its_crystal_eV": 3.35, "charge_correction_in_that_eV": 1.23, "film's_bonds_changed": {"broken": {"Al–O": 14}, "made": {"Al–O": 18}}, "neighbours_Å": "O 2.14, O 2.21, O 2.25, O 2.27, O 2.58", "guest's_Bader_charge_e": 1.7, "cell's_moment_μB": 1.0, "guest's_Hirshfeld_moment_μB": 0.3, "highest_filled_level": {"over_the_film's_valence_edge_eV": -0.41, "share_on_the_guest": 0.29}, "lowest_empty_level": {"over_the_film's_valence_edge_eV": 0.32, "share_on_the_guest": 0.3}, "atoms_within_3.6_Å_of_the_guest_xyz": "O 0.10 1.85 -1.06; O -1.23 -0.94 -1.58; O 1.77 -0.17 1.38; O 1.43 -0.82 -1.56; O -0.95 1.49 1.87; O 0.66 -2.63 0.54; O -0.43 -1.33 2.53; Al -2.65 -1.07 -0.58; O -2.99 0.44 0.14; Al 0.09 -1.02 -2.88; Al 1.51 -1.85 2.03; Al 1.20 -2.85 -1.14; Al 1.70 2.61 -1.09; Al -0.66 0.27 3.23; Al 0.23 2.91 1.65; O 1.71 2.87 0.69; Al 3.32 0.35 0.73; O 3.08 1.22 -0.86; Al -2.70 1.70 1.26; O -0.09 0.76 -3.43; O -2.57 -2.40 0.53"}, "cell 4": {"from_its_crystal_eV": 2.95, "charge_correction_in_that_eV": 1.56, "film's_bonds_changed": {"broken": {"Al–O": 16}, "made": {"Al–O": 20}}, "neighbours_Å": "O 2.32, O 2.32, O 2.32, O 2.46, O 2.48, O 2.62", "guest's_Bader_charge_e": 1.75, "cell's_moment_μB": 1.0, "guest's_Hirshfeld_moment_μB": 0.26, "highest_filled_level": {"over_the_film's_valence_edge_eV": -1.08, "share_on_the_guest": 0.26}, "lowest_empty_level": {"over_the_film's_valence_edge_eV": -0.49, "share_on_the_guest": 0.27}, "atoms_within_3.6_Å_of_the_guest_xyz": "O -2.02 -1.07 -0.38; O 2.13 -0.19 -0.89; O -0.30 0.48 2.25; O 0.28 -2.25 0.95; O -1.23 0.88 -1.96; O 0.63 2.48 0.54; Al -0.30 2.24 2.01; Al -2.69 0.17 -1.43; O 2.16 -0.52 2.15; Al 1.89 -1.42 -2.17; O 0.80 -2.73 -1.67; Al 1.99 -2.24 1.81; Al 0.74 -0.40 3.44"}}}, "+4": {"mean_from_its_crystal_eV": {"r²SCAN": 6.19, "r²SCAN+rVV10": 5.8, "PBEsol": 5.46}, "mean_from_the_free_atom_eV": {"r²SCAN": 3.38, "r²SCAN+rVV10": 2.7, "PBEsol": 2.11, "HSE06": 2.55, "DD-PBE0": 1.94}, "r²SCAN_lowest_sites": {"cell 1": {"from_its_crystal_eV": 6.05, "charge_correction_in_that_eV": 2.71, "film's_bonds_changed": {"broken": {"Al–O": 8}, "made": {"Al–O": 7}}, "neighbours_Å": "O 2.13, O 2.15, O 2.17, O 2.30, O 2.31", "guest's_Bader_charge_e": 2.06, "cell's_moment_μB": 0, "lowest_empty_level": {"over_the_film's_valence_edge_eV": -0.36, "share_on_the_guest": 0.3}, "atoms_within_3.6_Å_of_the_guest_xyz": "O -0.89 -0.69 -1.81; O 1.49 -1.40 0.65; O 0.67 1.38 -1.53; O -1.79 1.32 -0.59; O -1.60 -0.18 1.66; Al -1.07 1.24 -2.24; O 1.66 2.07 0.87; O 2.13 -0.80 -2.06; Al -2.96 0.94 0.66; Al -2.45 -1.90 0.99; Al 1.36 2.92 -0.71; O -0.90 -2.89 1.39; Al 0.88 -2.98 1.28; Al 2.99 -1.43 -0.57; O 3.45 0.39 -0.29; Al -2.24 -1.83 -2.08; O -2.19 -2.77 -0.59"}, "cell 2": {"charge_correction_in_that_eV": 3.09, "film's_bonds_changed": {"broken": {"Al–O": 15}, "made": {"Al–O": 12}}, "neighbours_Å": "O 2.11, O 2.12, O 2.15, O 2.22, O 2.23, O 2.27", "guest's_Bader_charge_e": 2.17, "cell's_moment_μB": 0, "lowest_empty_level": {"over_the_film's_valence_edge_eV": 0.08, "share_on_the_guest": 0.31}}, "cell 3": {"from_its_crystal_eV": 5.55, "charge_correction_in_that_eV": 2.49, "film's_bonds_changed": {"broken": {"Al–O": 15}, "made": {"Al–O": 18}}, "neighbours_Å": "O 2.09, O 2.10, O 2.13, O 2.18, O 2.21, O 2.49", "guest's_Bader_charge_e": 2.14, "cell's_moment_μB": 0, "lowest_empty_level": {"over_the_film's_valence_edge_eV": 0.42, "share_on_the_guest": 0.31}, "atoms_within_3.6_Å_of_the_guest_xyz": "O -0.07 1.85 -0.96; O -1.32 -0.78 -1.44; O 1.59 0.01 1.42; O 1.32 -0.70 -1.59; O 0.41 -2.13 0.46; O -1.08 1.39 1.76; O -0.60 -1.31 2.58; Al -0.07 -0.93 -2.87; Al 1.34 -1.74 2.07; Al -2.81 -1.00 -0.56; Al 1.03 -2.72 -1.11; Al 1.54 2.68 -1.09; Al 0.06 2.86 1.64; Al 3.19 0.46 0.74; O 2.93 1.31 -0.85; O -3.29 0.49 0.10; O 1.55 2.91 0.70; Al -0.84 0.29 3.27; O -0.27 0.85 -3.39; Al 2.56 0.23 -2.48; Al -2.90 1.71 1.23"}, "cell 4": {"from_its_crystal_eV": 6.0, "charge_correction_in_that_eV": 2.93, "film's_bonds_changed": {"broken": {"Al–O": 16}, "made": {"Al–O": 19}}, "neighbours_Å": "O 2.18, O 2.19, O 2.20, O 2.31, O 2.34, O 2.49", "guest's_Bader_charge_e": 2.15, "cell's_moment_μB": 0, "lowest_empty_level": {"over_the_film's_valence_edge_eV": -0.81, "share_on_the_guest": 0.3}, "atoms_within_3.6_Å_of_the_guest_xyz": "O 1.97 -0.14 -0.92; O -0.33 0.45 2.12; O -1.93 -1.00 -0.35; O 0.28 -2.13 0.87; O -1.09 0.88 -1.88; O 0.64 2.36 0.49; Al -0.32 2.24 1.98; Al -2.64 0.20 -1.45; O 2.14 -0.49 2.08; Al 1.86 -1.40 -2.24; O 0.78 -2.71 -1.73; Al 2.00 -2.22 1.77; Al 0.74 -0.40 3.38; Al 3.39 1.01 -0.56"}}}}, "doubts": ["Some of these results are doubtful; see the notes after them."], "notes_on_the_results": {"doubts": ["At charge 0 in cell 1, in r²SCAN, r²SCAN+rVV10, PBEsol, HSE06 and DD-PBE0, much of the spin lies in the film, away from the guest.", "At charge 0 in cell 4, the film ends 0.89 eV lower in r²SCAN once the guest is taken out again, and that gain isn't counted.", "At charge +1 in cell 2, a site that was lower only by the film's own settling was passed over.", "At charge +1 in cell 4, the film ends 0.89 eV lower in r²SCAN once the guest is taken out again, and that gain isn't counted.", "At charge +2 in cell 3, the film ends 0.27 eV lower in r²SCAN once the guest is taken out again, and that gain isn't counted.", "At charge +2 in cell 4, a site that was lower only by the film's own settling was passed over.", "At charge +2, the cells' sites rank quite differently in PBEsol than in r²SCAN, so the mean there is probably too high, and its levels unsure.", "At charge +3 in cell 1, the charge may only just stay at the guest, as it didn't in the search's first look, which can have been at another site.", "At charge +3 in cell 2, in r²SCAN, r²SCAN+rVV10, PBEsol and HSE06, a hole lies in the film, or in a new bond between its anions.", "At charge +3 in cell 2, in DD-PBE0, much of the spin lies in the film, away from the guest.", "At charge +3, the cells' sites rank quite differently in PBEsol than in r²SCAN, so the mean there is probably too high, and its levels unsure.", "At charge +4 in cell 2, the film ends 0.80 eV lower in r²SCAN once the guest is taken out again, and that gain isn't counted.", "At charge +4, the cells' sites rank quite differently in PBEsol than in r²SCAN, so the mean there is probably too high, and its levels unsure."]}, "run_times": ["the guest's starting places, by geometry alone, 4 runs: 8 to 9 s each on 4 vCPUs (Intel Xeon).", "relaxations with a learned potential, and not DFT, 40 runs (111 atoms): 7 to 27 s each on one shared H100.", "relaxations at each charge, in r²SCAN at the searches' cutoff, in our DFT code, 4 runs (111 atoms): 1,128 to 2,658 s each on 8 vCPUs (AMD EPYC, AMD EPYC 9755, Intel Xeon).", "relaxations at each charge, in r²SCAN at the searches' cutoff, in our DFT code, 24 runs (111 atoms): 79 to 617 s each on 4 vCPUs (AMD EPYC, AMD EPYC 9755, Intel Xeon).", "relaxations of the film with the guest taken out, in r²SCAN at the searches' cutoff, in our DFT code, 22 runs (110 atoms): 30 to 479 s each on 4 vCPUs (AMD EPYC, AMD EPYC 9755, Intel Xeon).", "single points in r²SCAN, with the search for lower states, in our DFT code, 21 runs (110 atoms): 32 to 216 s each on 8 vCPUs (AMD EPYC, AMD EPYC 9755, Intel Xeon).", "single points in r²SCAN, then r²SCAN+rVV10, then PBEsol, with the search for lower states, in our DFT code, 24 runs (110 to 111 atoms): 32 to 477 s each on 8 vCPUs (AMD EPYC, AMD EPYC 9755, Intel Xeon).", "single points in HSE06, then DD-PBE0, with the search for lower states, in our DFT code, 4 runs (110 atoms): 12 to 19 s each on one H200.", "single points in HSE06, then DD-PBE0, with the search for lower states, in our DFT code, 20 runs (111 atoms): 13 to 39 s each on one H100.", "the free atom in r²SCAN, in our DFT code (1 atoms): 520 s on 8 vCPUs (AMD EPYC).", "the free atom in r²SCAN+rVV10, in our DFT code (1 atoms): 533 s on 8 vCPUs (AMD EPYC).", "the free atom in PBEsol, in our DFT code (1 atoms): 472 s on 8 vCPUs (AMD EPYC).", "the free atom in HSE06, in our DFT code (1 atoms): 110 s on 8 vCPUs (AMD EPYC).", "the free atom in DD-PBE0, in our DFT code (1 atoms): 219 s on 8 vCPUs (Intel Xeon).", "the guest's own crystal, relaxed in r²SCAN, in our DFT code (1 atoms): 16 s on 8 vCPUs (AMD EPYC).", "the guest's own crystal, relaxed in r²SCAN+rVV10, in our DFT code (1 atoms): 16 s on 8 vCPUs (AMD EPYC).", "the guest's own crystal, relaxed in PBEsol, in our DFT code (1 atoms): 12 s on 8 vCPUs (AMD EPYC)."]}